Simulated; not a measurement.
{"formula": "Cs2Na2ZnAs2", "space_group": "R-3m", "property": "electric field gradients and quadrupole couplings", "method": {"name": "r²SCAN+rVV10", "program": "dft", "known_error": "In our tests on 74 crystals, 83 quadrupole couplings of various elements lay typically 10% from the measured ones, and within 25% four times in five, though small ones can be far off."}, "notes": ["The gradients are for atoms at rest. Vzz is the tensor's principal value of largest size. A coupling is the size of eQVzz/h, for the isotope's tabulated quadrupole moment Q (Stone, IAEA, INDC(NDS)-0833, 2021)."], "caution": "The crystal's structure or ground state is in some doubt; see the notes after the results.", "structure": {"cell": {"a": 5.36, "c": 30.219}, "sites": [["Cs", "6c", 0, 0, 0.2054], ["Na", "6c", 0, 0, 0.3802], ["Zn", "3a", 0, 0, 0], ["As", "6c", 0, 0, 0.0751]], "relaxed_in": "r²SCAN+rVV10", "starting_structure": "a calculated one from the Open Quantum Materials Database"}, "values": {"sites": {"Cs": {"Vzz_1e21_V_per_m2": -0.189, "asymmetry": 0.0, "isotope": "133Cs", "quadrupole_coupling_size_MHz": 0.016, "highest_NQR_line_MHz": 0.003}, "Na": {"Vzz_1e21_V_per_m2": 1.38, "asymmetry": 0.0, "isotope": "23Na", "quadrupole_coupling_size_MHz": 3.46, "highest_NQR_line_MHz": 1.73}, "Zn": {"Vzz_1e21_V_per_m2": -15.1, "asymmetry": 0.0, "isotope": "67Zn", "quadrupole_coupling_size_MHz": 44.7, "highest_NQR_line_MHz": 13.4}, "As": {"Vzz_1e21_V_per_m2": 4.59, "asymmetry": 0.0, "Vzz_axis": "along c (towards a neighbouring Zn)", "isotope": "75As", "quadrupole_coupling_size_MHz": 34.5, "highest_NQR_line_MHz": 17.3}}}, "ground_state": {"method": "r²SCAN+rVV10", "program": "dft", "energy_above_hull_meV_per_atom": 72, "magnetic_order": "none"}, "notes_on_the_results": {"notes": ["By Löwdin's projections, As's p orbital along the axis of Vzz holds 1.36 electrons, and the two across it 1.49 each on average. These counts move charge from anions to cations, so they compare only between sites with like neighbours, and to about 0.03 electron. In our tests an imbalance of under 0.2 electron followed the gradient poorly.", "The remaining notes are on the crystal's structure and ground state.", "At its size, the gap in r²SCAN+rVV10 is typically 20 to 40% too narrow, by our tests, and can be under half the real one."]}, "run_times": {"this_property": ["r²SCAN+rVV10 single point with electric field gradients (7 atoms, 196 k-points): 24 s on 4 vCPUs (Intel Xeon).", "r²SCAN+rVV10 single point (7 atoms, 196 k-points): 39 s on 4 vCPUs (Intel Xeon).", "Together these used 4.2 vCPU-minutes."]}}